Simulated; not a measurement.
{"formula": "YFeO3", "space_group": "Pnma", "property": "the electronic and static permittivities, Born charges and optical vibrations at Γ", "method": {"name": "the dielectric response, starting from the crystal as relaxed in PBE", "program": "our DFT code", "run_in": "PBE", "as_run": ["Our DFT code calculated the response to a field and the vibrations at Γ by perturbation theory in PBE, for the relaxed crystal, in its magnetic order."], "by_quantity": ["birefringence: PBE, of the electrons alone, at long wavelengths; in size", "refractive index: PBE, of the electrons alone, at long wavelengths"], "in_general": "Perturbation theory gives the electronic permittivity and, except in most magnets, the Born charges. Where it can't take the ground state's functional, another stands in. Harmonic vibrations give the ions' part. Against measurements, r²SCAN's electronic permittivity was typically 5% off (HSE06's 2%), at worst 31% high or 66% low, and the top frequency 3%. Across 120 crystals, r²SCAN's static permittivity was typically 4% off below 20, and 21% above. Our DFT code gives the electrons' response and force constants. A repeat uses VASP. Our own scripts take slopes where runs give only forces or Berry phases, impose symmetry and sum rules, find the modes, and apply Gonze and Lee's formulas.", "caveats": ["In our tests r²SCAN's ε∞ was 7% above measurement in GaAs, but 29% in Cu₂O, whose band edge has d states."]}, "notes": ["Our DFT code calculated the response to a field and the vibrations at Γ by perturbation theory in PBE, for the relaxed crystal, in its magnetic order."], "caution": "Some of these results are doubtful; see the notes after them.", "structure": {"cell": {"a": 5.653, "b": 7.644, "c": 5.285}, "sites": [["Y", "4c", 0.0725, 0.25, 0.4795], ["Fe", "4a", 0, 0, 0], ["O", "4c", 0.4587, 0.25, 0.6146], ["O", "8d", 0.1937, 0.5586, 0.6931]], "relaxed_in": "PBE", "starting_structure": "a measured one from the Crystallography Open Database"}, "values": {"electronic_permittivity": 11.5, "static_permittivity": 54.6, "refractive_index": 3.391, "birefringence": 0.206, "lowest_optical_vibration_at_Γ_in_cm⁻¹": 80, "highest_vibration_at_Γ_without_the_longitudinal_shift_in_cm⁻¹": 543, "highest_vibration_at_Γ_with_the_longitudinal_shift_in_cm⁻¹": 545}, "notes_on_the_results": {"notes": ["Electronic permittivity ε∞, with the ions held: 12.15 along a, 11.58 along b and 10.76 along c, with a mean of 11.50. Well below the gap and above the vibrations, the mean gives a refractive index of 3.391, and the birefringence is 0.206. In PBE, whose gaps are usually too narrow, the least direct gap is only 0.58 eV, so the index and the figures that follow from it may be too large. In our tests r²SCAN's ε∞ was 7% above measurement in GaAs, but 29% in Cu₂O, whose band edge has d states.", "Born charges in e, as means over directions: Y +3.87 (principal values +3.63, +3.71 and +4.28), Fe +5.02, O1 −2.98 (principal values −3.88, −2.93 and −2.13), O2 −2.96 (principal values −4.00, −2.55 and −2.33).", "Static permittivity, with the ions free and the cell held: 55.5 along a, 59.1 along b and 49.2 along c, with a mean of 54.6. Of the 43.1 that the ions add to the mean, 8.91 comes from the vibration at 140 cm⁻¹ (kinetic energy 69% O and 29% Y), 8.01 from that at 192 cm⁻¹ (48% Fe and 43% O) and 5.87 from that at 171 cm⁻¹ (72% Fe, 15% Y and 13% O). The lowest vibration that adds 0.1 or more is at 109 cm⁻¹ (56% Y and 40% Fe), and adds 1.00. The polar vibrations' mean frequency, weighted by what each adds and taken over inverse squares, is 182 cm⁻¹.", "Optical vibrations at Γ, without the longitudinal shift, run from 80 to 543 cm⁻¹, and number 57. The lowest one's kinetic energy is 60% Y, 21% O and 19% Fe, and the highest one's 100% O. With the field that a long polar wave brings, the highest frequency in any direction is 545 cm⁻¹, and that vibration's kinetic energy is 86% O and 11% Fe."], "on_the_method": {"caveats": ["In PBE, whose gaps are usually too narrow, the least direct gap is only 0.58 eV, so the index and the figures that follow from it may be too large."]}}, "run_times": {"this_calculation": ["Our DFT code, PBE DFPT Γ-point phonons, permittivity and Born charges with their ground state (20 atoms, 180 k-points, 960-point k-mesh for the field's response in a reduced basis, spin-polarised): 74 min on 16 vCPUs (Intel Xeon)."]}}